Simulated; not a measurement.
{"formula": "Ba2La3Te6", "space_group": "C2/m", "property": "Bader charges", "method": {"name": "r²SCAN+rVV10, with Bader's analysis of the density", "program": "our DFT code", "known_error": "In our tests on over 100 crystals, our DFT code's and VASP's mean charges of an element differed by 0.01 e in the median, and by about 0.3 e at most, in perchlorates, where our DFT code's match a calculation with all the electrons."}, "notes": ["A Bader charge is not an oxidation state: in a salt it's usually smaller, and in an alloy it also counts how the atoms share the space.", "Our own script averages the atoms' charges, and gives any maximum of the density on a bond between two like atoms of a non-metal or metalloid to those atoms.", "Electrons between the atoms, as in an electride, count as an atom's unless the density has a maximum there.", "The values leave out spin–orbit coupling."], "values": {"mean_charges_e": {"Ba": 1.37, "La": 1.7, "Te": -1.3}, "mean_basin_volumes_Å3": {"Ba": 29.6, "La": 24.3, "Te": 51.7}}, "structure": {"cell": {"a": 8.042, "b": 13.922, "c": 8.424, "beta": 108.51}, "sites": [["Ba", "4g", 0, 0.1669, 0], ["La", "2c", 0, 0, 0.5], ["La", "4h", 0, 0.3339, 0.5], ["Te", "4i", 0.2591, 0, 0.27], ["Te", "8j", 0.244, 0.1655, 0.729]], "relaxed_in": "r²SCAN+rVV10", "starting_structure": "a calculated one from the Alexandria database"}, "ground_state": {"method": "r²SCAN+rVV10", "program": "our DFT code", "energy_above_hull_meV_per_atom": 49, "magnetic_order": "none"}, "run_times": {"this_property": ["Our DFT code, r²SCAN+rVV10 single point with Bader charges (11 atoms, 6×6×6 k-mesh): 30 s on 16 vCPUs (AMD EPYC)."]}}